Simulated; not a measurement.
{"material": "AlN with Zn on 16.7% of the cation sites and Hf on 16.7% of the cation sites, as a (0001) film at +2% biaxial strain", "series": ["AlN with 8 X on cation sites and 8 Hf on cation sites, in a cell of 48 formula units, as a film at +2% strain: the element X changes", "AlN with 8 Zn on cation sites and 8 X on cation sites, in a cell of 48 formula units, as a film at +2% strain: the element X changes", "AlN with n Zn on cation sites and n Hf on cation sites, in a cell of 48 formula units, as a film at +2% strain: the number n changes", "AlN with 8 Zn on cation sites and 8 Hf on cation sites, in a cell of 48 formula units, as a film: the strain changes"], "method": "Plane-wave PAW DFT in our DFT code, with static nuclei, in a neutral periodic cell of 48 formula units, Al32Zn8Hf8N48. Structures were searched with the learned potential PET-MAD, which also proposed the steps, and relaxed on r²SCAN+rVV10's forces at the k-point (¼, ¼, ¼). Values in r²SCAN, PBEsol and LDA are each relaxed again in that functional, on its own lattice, and HSE06's are single points on the r²SCAN+rVV10 structures. Energies, gaps and charges are taken on four k-points that include Γ, after a search for lower electronic states, which also tries spin in the main method, and in the others if the gap is narrow. A gap is between the last filled and the first empty level there, a defect's included. The smooth cutoff is centred at 570 eV, or 510 eV in HSE06. The film is a bulk cell with no surfaces, whose plane is held at this strain from the same composition's stress-free wurtzite phase (positive is tensile). Its height is free. The cations are in one fixed quasi-random arrangement. Coordinations are Hoppe's effective ones, with their weighted bond lengths. The layered structure is the wurtzite's own cell, relaxed with each column's mean buckling held at zero, so it needn't be a minimum. Two cells' levels are lined up by the mean electrostatic potential at their N atoms. There is no vibrational, surface or interface energy.", "known_errors": ["The checks against measurements give mean differences, for r²SCAN+rVV10 unless another method is named. Our marks were set beforehand. A value's is in brackets, and changes between compositions or stresses have to be within 50% of their size, with 80% going the right way.", "The lattice constant a, against AlScN and GaScN films: 0.8% off on 13 values (mark 1%); the changes are 31% off; 9 of 9 go the right way. This met our marks.", "The ratio c/a, against AlScN, AlBN, GaScN and ZnMgO films: 0.9% off on 20 values (mark 1.5%); the changes are 33% off; 12 of 12 go the right way. This met our marks.", "The HSE06 gap, against AlScN, AlBN, AlYN and ZnMgO films: 12% off on 13 values (mark 10%); the changes are 39% off; 7 of 8 go the right way. This missed our marks.", "The dopant's share past which rock salt is lower than wurtzite, against where it first appears in films: 33% off on 4 values (mark 25%). This missed our marks. It's 49% against 35 to 40% in AlScN, 37% against 58% in ZnMgO, and 19% against 30% in AlCrN.", "Other dopants weren't checked, nor the effects of vacancies or strain.", "VASP's r²SCAN+rVV10 differs by 1% on 7 energies (of 339 meV per formula unit on average).", "In undoped crystals, on 33 energies (of 350 meV per formula unit on average), the differences from the RPA are 3% for r²SCAN+rVV10, 5% for r²SCAN, 9% for PBEsol, 6% for LDA and 4% for HSE06.", "A doped cell's stress-free phases are searched twice, the second time harder. So a lower form may remain.", "Another quasi-random arrangement of the dopants changed 36 energies between phases by 5% on average, and 27 meV per formula unit at most."], "energy_over_the_wurtzite_phase_meV_per_formula_unit": {"layered hexagonal (held flat)": {"r²SCAN+rVV10": 198.5, "r²SCAN": 206.4, "PBEsol": 169.7, "LDA": 170.6, "HSE06": 205.4, "methods_agree_on_the_sign": "yes"}}, "lowest_of_these": {"r²SCAN+rVV10": "wurtzite", "r²SCAN": "wurtzite", "PBEsol": "wurtzite", "LDA": "wurtzite", "HSE06": "wurtzite"}, "changes": {"from": "AlN with Zn on 16.7% of the cation sites and Hf on 16.7% of the cation sites, as a (0001) film at 0% biaxial strain", "the layered hexagonal (held flat) phase's energy over the wurtzite phase's, in meV per formula unit": {"r²SCAN+rVV10": -117.8, "r²SCAN": -115.3, "PBEsol": -114.0, "LDA": -118.8, "HSE06": -116.0, "methods_agree_on_the_sign": "yes"}, "the wurtzite phase's gap, in eV": {"r²SCAN+rVV10": 0.05, "r²SCAN": 0.05, "PBEsol": 0.03, "LDA": 0.0, "HSE06": 0.08, "methods_agree_on_the_sign": "too close to tell"}, "the wurtzite phase's last filled and first empty levels, in eV": {"HSE06": [-0.01, 0.07]}}, "phases": {"wurtzite": {"search": "PET-MAD relaxed 17 starts, of which 17 kept this phase, and r²SCAN+rVV10 refined 1.", "r²SCAN+rVV10": {"a_A": 3.278, "c_A": 4.954, "c_over_a": 1.511, "mean_u": 0.3959, "least_and_most_buckling_of_a_column_A": [0.29, 0.62], "volume_per_cation_site_A3": 23.05, "by_element": {"Al": {"coordination": 3.9, "bond_A": 1.913, "bader_charge_e": 2.49}, "Zn": {"coordination": 3.9, "bond_A": 2.054, "bader_charge_e": 1.09}, "Hf": {"coordination": 4.0, "bond_A": 2.061, "bader_charge_e": 2.35}, "N": {"coordination": 3.8, "bond_A": 1.952, "bader_charge_e": -2.23}}, "mean_stress_in_the_plane_GPa": 6.4}, "r²SCAN": {"a_A": 3.283, "c_A": 4.969}, "PBEsol": {"a_A": 3.283, "c_A": 4.946}, "LDA": {"a_A": 3.256, "c_A": 4.898}, "gap_eV": {"r²SCAN+rVV10": 2.44, "r²SCAN": 2.48, "PBEsol": 2.05, "LDA": 1.98, "HSE06": 3.28}}, "layered hexagonal (held flat)": {"r²SCAN+rVV10": {"a_A": 3.278, "c_A": 4.496, "c_over_a": 1.372, "mean_u": 0.5, "least_and_most_buckling_of_a_column_A": [0.0, 0.0], "volume_per_cation_site_A3": 20.92, "by_element": {"Al": {"coordination": 3.7, "bond_A": 1.885, "bader_charge_e": 2.52}, "Zn": {"coordination": 3.7, "bond_A": 1.997, "bader_charge_e": 1.12}, "Hf": {"coordination": 4.4, "bond_A": 2.052, "bader_charge_e": 2.33}, "N": {"coordination": 3.8, "bond_A": 1.924, "bader_charge_e": -2.25}}, "mean_stress_in_the_plane_GPa": -14.0}, "r²SCAN": {"a_A": 3.283, "c_A": 4.512}, "PBEsol": {"a_A": 3.283, "c_A": 4.491}, "LDA": {"a_A": 3.256, "c_A": 4.446}, "gap_eV": {"r²SCAN+rVV10": 1.14, "r²SCAN": 1.19, "PBEsol": 0.78, "LDA": 0.67, "HSE06": 1.98}, "last_filled_and_first_empty_levels'_shifts_from_the_wurtzite_phase_eV": {"HSE06": [0.76, -0.54]}}}, "r²SCAN+rVV10_structure_of_the_wurtzite_phase": {"cell_A": [[9.834, 0.0, 0.0], [0.0, 11.355, 0.0], [0.0, 0.0, 9.908]], "fractional_positions": {"Al": "0.9931 0.0086 0.0008; 0.1644 0.2419 0.0030; 0.0017 0.1616 0.2524; 0.9932 0.0057 0.5033; 0.1618 0.2470 0.5045; 0.9983 0.1695 0.7511; 0.1692 0.4086 0.7487; 0.9987 0.6748 0.2571; 0.1627 0.9297 0.2516; 0.9957 0.4968 0.5153; 0.9863 0.6689 0.7478; 0.1637 0.9359 0.7530; 0.3305 0.1654 0.2545; 0.5041 0.4022 0.2508; 0.5044 0.2441 0.5102; 0.3370 0.4922 0.0054; 0.5057 0.7549 0.9920; 0.5019 0.9279 0.2575; 0.5110 0.7566 0.5074; 0.4994 0.9171 0.7501; 0.8319 0.2390 0.9969; 0.6658 0.1583 0.2549; 0.6686 0.9980 0.5010; 0.8323 0.2438 0.5059; 0.6714 0.1595 0.7467; 0.8258 0.4106 0.7496; 0.6594 0.4989 0.9924; 0.8350 0.9254 0.2556; 0.6707 0.4997 0.5104; 0.8302 0.7556 0.5034; 0.6700 0.6687 0.7560; 0.8330 0.9216 0.7522", "Zn": "0.1646 0.4046 0.2531; 0.3392 0.9990 0.0041; 0.3403 0.0079 0.5000; 0.3295 0.1593 0.7452; 0.5034 0.4145 0.7461; 0.3458 0.6639 0.7550; 0.6673 0.9924 0.0014; 0.8269 0.7642 0.9996", "Hf": "0.9998 0.4961 0.9839; 0.1608 0.7617 0.9743; 0.1685 0.7591 0.5121; 0.4994 0.2449 0.9811; 0.3338 0.6703 0.2248; 0.3350 0.4928 0.4921; 0.8365 0.4098 0.2482; 0.6723 0.6706 0.2377", "N": "0.9973 0.0034 0.1948; 0.1619 0.2373 0.1936; 0.9955 0.1676 0.4441; 0.1499 0.4141 0.4571; 0.9969 0.0073 0.6931; 0.1523 0.2529 0.6926; 0.9977 0.1721 0.9440; 0.1796 0.4091 0.9444; 0.9968 0.5157 0.1916; 0.1532 0.7609 0.1957; 0.9949 0.6621 0.4536; 0.1474 0.9221 0.4416; 0.9959 0.4986 0.7115; 0.1531 0.7588 0.7206; 0.9907 0.6664 0.9366; 0.1532 0.9345 0.9428; 0.3329 0.0005 0.2149; 0.5040 0.2427 0.1967; 0.3332 0.1873 0.4442; 0.5193 0.4092 0.4438; 0.3324 0.9851 0.6973; 0.5126 0.2421 0.6996; 0.3209 0.1682 0.9514; 0.4980 0.4246 0.9538; 0.3452 0.4896 0.2044; 0.5051 0.7667 0.1889; 0.3454 0.6744 0.4399; 0.5150 0.9106 0.4448; 0.3220 0.4966 0.6931; 0.5132 0.7507 0.6956; 0.3397 0.6607 0.9806; 0.4993 0.9069 0.9374; 0.6687 0.9996 0.2096; 0.8331 0.2366 0.1923; 0.6695 0.1652 0.4474; 0.8343 0.4153 0.4552; 0.6687 0.9981 0.6919; 0.8331 0.2496 0.6954; 0.6789 0.1641 0.9363; 0.8192 0.4071 0.9491; 0.6605 0.4906 0.1897; 0.8450 0.7611 0.2106; 0.6696 0.6639 0.4466; 0.8352 0.9180 0.4490; 0.6798 0.5078 0.6979; 0.8305 0.7533 0.6943; 0.6603 0.6610 0.9530; 0.8452 0.9252 0.9381"}}, "run_times": ["one phase's search with PET-MAD, and its r²SCAN+rVV10 relaxations in our DFT code (96 atoms): 194 s on 4 vCPUs (AMD EPYC).", "one phase's search with PET-MAD, and its r²SCAN+rVV10 relaxations in our DFT code (96 atoms): 160 s on 8 vCPUs (AMD EPYC).", "one phase's r²SCAN+rVV10 relaxations in our DFT code as a clamped film, with starts and steps from PET-MAD (96 atoms): 143 s on 8 vCPUs (AMD EPYC).", "one route's r²SCAN+rVV10 relaxations and elastic bands in our DFT code, with starts and steps from PET-MAD (96 atoms): 895 s on 8 vCPUs (AMD EPYC 9755).", "r²SCAN+rVV10 single points in our DFT code, with a search for lower electronic states and Bader charges (96 atoms): 475 s on 8 vCPUs (AMD EPYC 9755).", "the phases, bands and saddle relaxed again in r²SCAN, in our DFT code, with steps from PET-MAD (96 atoms): 422 s on 8 vCPUs (AMD EPYC 9755).", "r²SCAN single points in our DFT code, with a search for lower electronic states (96 atoms): 264 s on 8 vCPUs (AMD EPYC 9755).", "the phases, bands and saddle relaxed again in PBEsol, in our DFT code, with steps from PET-MAD (96 atoms): 482 s on 8 vCPUs (AMD EPYC 9755).", "PBEsol single points in our DFT code, with a search for lower electronic states (96 atoms): 56 s on 8 vCPUs (AMD EPYC 9755).", "the phases, bands and saddle relaxed again in LDA, in our DFT code, with steps from PET-MAD (96 atoms): 357 s on 8 vCPUs (AMD EPYC 9755).", "LDA single points in our DFT code, with a search for lower electronic states (96 atoms): 218 s on 8 vCPUs (AMD EPYC 9755).", "HSE06 single points in our DFT code, with a search for lower electronic states (96 atoms): 61 s on one H100."]}